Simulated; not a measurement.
{"formula": "Ni2MnGa", "space_group": "Fm-3m", "property": "relaxed structure and formation energy", "method": {"name": "r²SCAN", "program": "dft", "known_error": "On magnetic metals in our tests, it missed measured formation enthalpies by 0.08 eV per atom and volumes by 2% on average. Its competing phases and elements may have used one too. Put on one zero, their energies agreed within 0.13 meV per atom in nine of ten, but about one magnetic run in fifty ended in another state."}, "notes": ["A learned potential took the relaxation's first steps, and DFT finished it. No distortion of lower symmetry was looked for, except any that an order of spins or orbitals brings, so the crystal may be unstable against one.", "The hull is built from a list of measured and predicted phases of these elements, in the same method. Most of those were relaxed by a learned potential and then loosely by DFT, which in a few left the potential's cell as it was.", "In our tests the cohesive energies of 22 transition metals missed by 0.4 eV per atom on average, and a compound carries its elements' errors in proportion.", "The states at the Fermi level are averaged over about 0.1 eV.", "A real form can lie above another if it is made at high pressure or temperature. DFT can also misrank two forms, as r²SCAN puts rutile above anatase, and hcp Co above bcc.", "r²SCAN can give a metal moments that are too large, or that the real one lacks, and can choose the wrong order."], "caution": "Some of these results are doubtful; see the notes after them.", "structure": {"cell": {"a": 5.769}, "sites": [["Ni", "8c", 0.25, 0.25, 0.25], ["Mn", "4a", 0, 0, 0], ["Ga", "4b", 0.5, 0.5, 0.5]], "relaxed_in": "r²SCAN", "before_relaxation": {"source": "a calculated one from the Materials Project", "space_group": "Fm-3m", "cell": {"a": 5.768}, "sites": [["Ni", "8c", 0.25, 0.25, 0.25], ["Mn", "4a", 0, 0, 0], ["Ga", "4b", 0.5, 0.5, 0.5]]}}, "values": {"formation_energy_eV_per_atom": -0.379, "energy_above_hull_meV_per_atom": 11, "cohesive_energy_eV_per_atom": 4.22, "band_gap_eV": 0.0, "states_at_fermi_level_per_eV_per_atom": 0.81, "unenhanced_sommerfeld_coefficient_mJ_per_K2_per_mol_of_atoms": 1.92, "density_g_per_cm3": 8.37, "volume_Å3_per_atom": 12.0, "magnetic_order": "ferromagnetic", "kind_of_order_is_decided_in_this_method": true, "net_moment_μB_per_formula_unit": 4.74, "dimensions_of_bonding": 3, "is_polar": false, "nearest_neighbours_Å": {"Ni–Ga": 2.5, "Ni–Mn": 2.5}, "neighbours": {"Ni": "4 Mn at 2.50 Å, 4 Ga at 2.50 Å and 6 Ni at 2.88 Å", "Mn": "8 Ni at 2.50 Å and 6 Ga at 2.88 Å", "Ga": "8 Ni at 2.50 Å and 6 Mn at 2.88 Å"}, "lowest_mixture_of_other_formulas": [{"formula": "Mn3Ni9Ga4", "space_group": "P4/mmm", "share_of_atoms": 0.667, "formation_energy_eV_per_atom": -0.354, "structure_is_from": "the Materials Project"}, {"formula": "MnNiGa", "space_group": "P6_3/mmc", "share_of_atoms": 0.25, "formation_energy_eV_per_atom": -0.367, "structure_is_from": "the Materials Project"}, {"formula": "MnNi", "space_group": "Pm-3m", "share_of_atoms": 0.083, "formation_energy_eV_per_atom": -0.292, "structure_is_from": "the Materials Project"}], "energy_above_that_mixture_meV_per_atom": -27}, "measured": ["The measured enthalpy of formation is −0.309 ± 0.04 eV per atom, by high-temperature direct reaction calorimetry, taken here to be of the form with space group Fm-3m (Yin et al., Journal of Alloys and Compounds, 2015).", "The measured magnetic order is ferromagnetic (quoted by Shapiro et al., arXiv:cond-mat/0608729, 2006).", "The measured Curie temperature is 382 K, from the magnetisation in low field, on a polycrystal (Belesi et al., arXiv:1311.7414, 2013).", "The measured temperature of disordering is about 1100 K, from L2₁ to B2 order (quoted by Seguí, Materials, 2022).", "The measured elastic constants are C₁₁ = 152 GPa, C₁₂ = 143 GPa and C₄₄ = 103 GPa, at room temperature, from the velocity of ultrasonic waves (quoted by Bungaro et al., arXiv:cond-mat/0304349, 2003). In a magnet, the spins and their domains can soften a measured modulus.", "A measured enthalpy of formation is usually for about 298 K, and from the elements in their standard states. It includes zero-point motion and the heat that the compound and its elements take up from 0 K, which a calculated formation energy leaves out.", "A real order can be non-collinear, or repeat over a longer distance than any of the few arrangements that are calculated.", "Measured on Ni2MnGa (phase not stated): band gap 0 eV (metallic, no gap).", "Measured: density 8.09 g/cm³ (L21, powder, X-ray density from cell 5.835 A, X-ray diffraction).", "Measured: density 8.22 g/cm³ (L2_1, single crystal, X-ray density from cell with a = 5.805 A, X-ray diffraction).", "Measured: density 8.13 g/cm³ (L21, powder, X-ray density from cell 5.825 A, X-ray diffraction).", "Measured: formation enthalpy -119.2 kJ/mol (298 K, direct reaction calorimetry).", "Measured: formation enthalpy -119 kJ/mol (give or take 0.04, by high-temperature direct reaction calorimetry).", "Measured: saturation moment per atom 1.05 μB.", "Measured: saturation moment per atom 1 μB (bulk samples)."], "notes_on_the_results": {"notes": ["In a separate calculation of its elastic constants at 0 K, a strain lowered the structure's energy, so it came out mechanically unstable. These values are for it undistorted.", "The formation energy is relative to ferromagnetic fcc Ni, antiferromagnetic δ-Mn (lower in r²SCAN than its usual form) and α-Ga.", "The crystal lies 11 meV per atom above another structure of this formula, one from the Materials Project in space group I4/mmm. That structure has a formation energy of −0.391 eV per atom and 12.0 Å³ per atom, and is listed with 4 atoms in its primitive cell. On its own mesh of k-points, that structure's gap is zero in r²SCAN. The Materials Project or the COD lists a sample in that space group.", "The relaxed crystal is itself among the listed phases, one from the Materials Project, and the Materials Project or the COD lists a sample in its space group."]}, "run_times": {"relaxation_and_ground_state": ["r²SCAN single point, 6 runs (spin-polarised): from 5 s (4 atoms, 6×6×6 k-mesh) to 21 s (16 atoms, 256 k-points, light settings) on 4 vCPUs, summing to 72 s.", "r²SCAN single point, 2 runs (16 atoms, spin-polarised): 7 s (256 k-points, light settings) and 14 s (432 k-points) on 16 vCPUs (AMD EPYC).", "r²SCAN relaxation (4 atoms, 9×9×9 k-mesh, spin-polarised, 4 steps): 8 s on 4 vCPUs (Intel Xeon).", "r²SCAN relaxation, 3 runs (spin-polarised): from 8 s (4 atoms, 16×16×16 k-mesh, 5 steps) to 15 s (16 atoms, 256 k-points, 4 steps) on 16 vCPUs (AMD EPYC), summing to 31 s.", "r²SCAN single point (4 atoms, 1,024 k-points, spin-polarised, light settings): 13 s on 4 vCPUs (AMD EPYC).", "r²SCAN single point with band energies (4 atoms, 16×16×16 k-mesh, bands at 145 k-points, spin-polarised): 12 s on 4 vCPUs (AMD EPYC).", "Together these used 21 vCPU-minutes."]}}